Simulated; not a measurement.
{"formula": "Sc3Mg13", "space_group": "Amm2", "property": "electric field gradients and quadrupole couplings", "method": {"name": "r²SCAN", "program": "dft", "known_error": "In our tests on 74 crystals, 83 quadrupole couplings of various elements lay typically 10% from the measured ones, and within 25% four times in five, though small ones can be far off."}, "notes": ["The gradients are for atoms at rest. Vzz is the tensor's principal value of largest size. A coupling is the size of eQVzz/h, for the isotope's tabulated quadrupole moment Q (Stone, IAEA, INDC(NDS)-0833, 2021). A site's number counts its element's sites in the structure's order."], "caution": "The crystal's structure or ground state is in some doubt; see the notes after the results.", "structure": {"cell": {"a": 10.025, "b": 6.983, "c": 10.452}, "sites": [["Sc", "2a", 0, 0, 0], ["Sc", "4c", 0.241, 0, 0.2607], ["Mg", "2a", 0, 0, 0.4678], ["Mg", "2b", 0.5, 0, -0.0028], ["Mg", "2b", 0.5, 0, 0.4631], ["Mg", "4c", 0.2512, 0, 0.7913], ["Mg", "4d", 0, 0.226, 0.7335], ["Mg", "4e", 0.5, 0.2351, 0.7321], ["Mg", "8f", 0.2511, 0.2703, 0.0254]], "relaxed_in": "r²SCAN", "starting_structure": "a calculated one from the Alexandria database"}, "values": {"sites": {"Sc1": {"Vzz_1e21_V_per_m2": -1.49, "asymmetry": 0.77, "Vzz_axis": "along c", "isotope": "45Sc", "quadrupole_coupling_size_MHz": 7.95, "highest_NQR_line_MHz": 1.6}, "Sc2": {"Vzz_1e21_V_per_m2": -1.82, "asymmetry": 0.8, "Vzz_axis": "at 70° to its shortest bond (to Mg)", "isotope": "45Sc", "quadrupole_coupling_size_MHz": 9.67, "highest_NQR_line_MHz": 1.93}, "Mg1": {"Vzz_1e21_V_per_m2": 0.59, "asymmetry": 0.13, "isotope": "25Mg", "quadrupole_coupling_size_MHz": 2.84, "highest_NQR_line_MHz": 0.85}, "Mg2": {"Vzz_1e21_V_per_m2": -0.36, "asymmetry": 0.63, "isotope": "25Mg", "quadrupole_coupling_size_MHz": 1.74, "highest_NQR_line_MHz": 0.49}, "Mg3": {"Vzz_1e21_V_per_m2": -1.09, "asymmetry": 0.47, "isotope": "25Mg", "quadrupole_coupling_size_MHz": 5.26, "highest_NQR_line_MHz": 1.52}, "Mg4": {"Vzz_1e21_V_per_m2": 1.12, "asymmetry": 0.32, "isotope": "25Mg", "quadrupole_coupling_size_MHz": 5.4, "highest_NQR_line_MHz": 1.59}, "Mg5": {"Vzz_1e21_V_per_m2": -0.89, "asymmetry": 0.3, "isotope": "25Mg", "quadrupole_coupling_size_MHz": 4.28, "highest_NQR_line_MHz": 1.26}, "Mg6": {"Vzz_1e21_V_per_m2": -0.68, "asymmetry": 0.63, "isotope": "25Mg", "quadrupole_coupling_size_MHz": 3.25, "highest_NQR_line_MHz": 0.914}, "Mg7": {"Vzz_1e21_V_per_m2": -0.99, "asymmetry": 0.65, "isotope": "25Mg", "quadrupole_coupling_size_MHz": 4.77, "highest_NQR_line_MHz": 1.34}}}, "ground_state": {"method": "r²SCAN", "program": "dft", "energy_above_hull_meV_per_atom": 10, "magnetic_order": "none"}, "notes_on_the_results": {"notes": ["At Mg1, Mg2, Mg3, Mg4, Mg5, Mg6 and Mg7, a coarser mesh of k-points may change the gradient by up to a quarter, or by 0.04 × 10²¹ V/m² where it is small.", "The remaining notes are on the crystal's structure and ground state.", "The crystal's relaxation moved far from the starting structure."]}, "run_times": {"this_property": ["r²SCAN single point with electric field gradients, 2 runs (16 atoms): 15 s (256 k-points) and 33 s (600 k-points) on 16 vCPUs (AMD EPYC)."]}}